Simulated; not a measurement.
{"formula": "Cd2Sn2SbAs3", "space_group": "C2", "property": "surface energy and work function", "of": {"face": "(1 0 0)", "terminations": ["CdSn, with 2 As at 1.47 Å beneath it as cut", "SbAs, with CdSn at 1.58 Å beneath it as cut"]}, "method": {"name": "r²SCAN+rVV10 on a slab", "program": "dft", "known_error": "In our r²SCAN tests, work functions were 0.2 eV too low on average and up to 0.7 (37 faces of 16 crystals), and five elements' mean surface energies within 21% of measurement; compounds' are untested."}, "notes": ["The surface stress is rough: in our test on one face of a metal, it went from 0.8 to 1.9 N/m with the mesh and the thickness.", "The cut breaks 2.6 Cd–As (2.64 Å), 2.6 Cd–Sb (2.79 Å), 2.6 Sn–As (2.62 Å) and 2.6 Sn–Sb (2.79 Å) bonds per nm², for the two new faces together.", "The slab's two sides differ, so its energy and stress are their means, and any pair of numbers is in the order of the terminations.", "The slab is bare and stoichiometric. A learned potential (PET-OMat) chose its cut and starting positions, from which r²SCAN+rVV10 relaxed it, with its middle held. A reconstruction may have been missed, and no other thickness was tried.", "The values leave out spin–orbit coupling."], "caution": "The crystal's structure or ground state is in some doubt; see the notes after the results.", "values": {"mean_surface_energy_J_per_m2": 0.79, "work_function_eV": [4.19, 5.13], "mean_tensile_surface_stress_averaged_over_directions_N_per_m": 0.7, "outer_atoms_move_out_from_slab_middle_A": [{"Sn": 0.11, "Cd": -0.65}, {"As": -0.1, "Sb": -0.08}]}, "structure": {"cell": {"a": 13.642, "b": 6.202, "c": 6.239, "beta": 116.67}, "sites": [["Cd", "4c", 0.1316, 0, 0.8689], ["Sn", "4c", 0.1278, 0.4765, 0.3875], ["Sb", "2a", 0, 0.7406, 0], ["As", "2b", 0, 0.2362, 0.5], ["As", "4c", 0.2498, 0.7349, 0.7432]], "relaxed_in": "r²SCAN+rVV10", "starting_structure": "a calculated one from the Open Quantum Materials Database", "slab": {"atoms": 24, "thickness_A": 18.3, "surface_cell": {"a": 6.2, "b": 6.24, "gamma": 90.0}}}, "ground_state": {"method": "r²SCAN+rVV10", "program": "dft", "energy_above_hull_meV_per_atom": 11, "magnetic_order": "none"}, "notes_on_the_results": {"notes": ["Relaxing forms new Sb–As bonds of 2.60 Å.", "Another cut of this face gives 0.66 J/m², as the mean of its two sides.", "Another cut of this face gives 0.72 J/m².", "The remaining notes are on the crystal's structure and ground state.", "The ground state's bands, in r²SCAN+rVV10, touch or overlap only slightly, and that functional can close a real gap."]}, "run_times": {"this_property": ["The learned potential PET-OMat, first guess at the structure, which DFT may not use (8 atoms): 11 s on 4 vCPUs (AMD EPYC).", "The learned potential PET-OMat, screening and relaxations of candidate slabs, 3 runs (at most 112 atoms): from 52 s (1 face) to 3.7 min (15 faces) on 16 vCPUs, summing to 5.5 min.", "r²SCAN+rVV10 relaxation in a fixed cell, 7 runs (cell with vacuum): from 1.7 min (24 atoms, 30 k-points, 6 steps) to 7.4 min (48 atoms, 18 k-points, 16 steps) on 16 vCPUs (AMD EPYC), summing to 27 min.", "r²SCAN+rVV10 single point, 14 runs: from 51 s (8 atoms, 864 k-points) to 4.2 min (48 atoms, 45 k-points, cell with vacuum) on 16 vCPUs (AMD EPYC), summing to 30 min.", "r²SCAN+rVV10 single point with band energies, 4 runs (cell with vacuum): from 2.4 min (24 atoms, 56 k-points, bands at 20 k-points) to 6.2 min (48 atoms, 45 k-points, bands at 17 k-points) on 16 vCPUs (AMD EPYC), summing to 17 min.", "Together these used 21 vCPU-hours.", "These runs were for 7 cuts of its faces together."]}}